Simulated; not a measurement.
{"material": "amorphous SiO₂/largely crystalline HfO₂ with an oxide layer of 50% Al and 50% Zr", "family": "dipole layers between amorphous silica and largely crystalline hafnia", "design": {"dopant": "Al", "codopant": "Zr", "share": 50}, "added_cations_1e14_per_cm2": {"Al": 3.63, "Zr": 3.63}, "method": "Learned potentials made this structure. NEP89 quenched the two films, and PET-MAD relaxed them, and then, with every mass set to 25 u, melted the middle of the stack at 5000 K, held it at 3200 K for 4.5 ps, cooled it to 1400 K in 9 ps and then to 100 K, and relaxed it. r²SCAN at 500 eV (PAW, Γ point, dipole correction) then relaxed it for up to 12 steps, towards 0.12 eV/Å. Atoms tagged 0 stayed where the potentials put them, and those tagged 2 moved as one body. The undoped stacks' and crystalline oxides' values were calculated beforehand in the DFT code, with the same PAW files. A threshold shift is the vacuum step of a blank, which is the same stack with a layer of HfO₂, less this stack's.", "check_against_measurements": "This method missed its check: for six elements, differences between mean shifts were 0.32 V off, where 0.25 was allowed and predicting no change gives 0.44. That supports a large change's direction, and not its size. The other quantities are unchecked. Measured with Al alone, in other stacks: +40 mV for each 10¹⁴/cm² (Suarez-Segovia et al., IEEE Electron Device Letters), and +0.12 V for 0.56 nm of its oxide (Zheng et al., IEEE Transactions on Electron Devices, 2022). No measured shift was compared for Zr.", "limits": "There is no silicon channel, gate metal or fixed charge, and the layer was put at the interface by hand. The potentials have no explicit long-range electrostatics. PET-MAD's energies favour large dipoles more than r²SCAN's do, so it probably exaggerates differences between layers. The slab's free faces can set its gap. The melt's height is fixed by an assumed volume for each oxide, which the added thickness mostly repeats.", "note": "This is one small glass. Its step scatters from glass to glass by 0.6 to 1.2 V, depending on the layer, so only the mean of many is a prediction. A state's shares are as the DFT code divides it among the atoms, and another division would give other shares.", "zero_of_the_shifts": "The blank only adds HfO₂ to HfO₂, which should shift nothing, yet its vacuum step lies 0.26 ± 0.05 V from that of the stack with no layer, for an unknown cause. So the zero of these shifts is unsure by about that much, and those from the blank were mostly more negative than the measured ones.", "threshold_shift_of_all_cells_V": {"mean": 0.092, "standard_error": 0.076, "cells": 128, "mean_from_the_stack_with_no_layer": 0.357}, "r2SCAN": {"vacuum_step_hafnia_less_silica_eV": -1.106, "slab_gap_eV": 4.513, "highest_filled_state_shares": {"Si": 0.0, "O": 0.95, "Hf": 0.04, "Zr": 0.0, "Al": 0.0}, "lowest_empty_state_shares": {"Si": 0.0, "O": 0.4, "Hf": 0.59, "Zr": 0.01, "Al": 0.0}, "threshold_shift_V": 0.145, "largest_force_left_eV_per_angstrom": 0.083, "dopants": {"Al": {"effective_coordination_number": 4.16, "oxygen_bond_angstrom": 1.77, "share_of_its_oxygens_on_Si": 0.13, "share_of_its_oxygens_on_Hf": 0.8}, "Zr": {"effective_coordination_number": 5.36, "oxygen_bond_angstrom": 2.077, "share_of_its_oxygens_on_Si": 0.22, "share_of_its_oxygens_on_Hf": 0.74}}, "Si_O_Si_bridges": 44, "oxygens_on_one_Si": 8, "O_O_bonds": 0}, "structure_from_the_learned_potentials": {"cell_angstrom": [10.5, 10.5, 29.0], "elements": "Si O Si O O Si Si O Si O O O O Si O Si O O O O Si O Si O O Si Si Si O O O O Si O O Si O O O Si O O O Si O Si O O O O O O O Si Si O O O O O O O Si Si Si O Si O O Si O O Hf Hf Hf Hf Hf O O O Hf Hf O Hf Hf O O O O O O Hf O O O O O O Hf Hf O Hf O O O O O O Hf O O O Hf O Hf O Hf Hf O O O O O Hf O Hf O O O O O Hf Hf O Hf Hf O O O O O O O O O O O O O Zr O Al Zr O Zr O Al Zr O O Al O O O Al O", "tags": "1111001010010000000001011110000101010010101000101011001100011111111100112221222221112211211212121111121211121212221211212212121212211221211121221111111111111111111111", "positions_angstrom": [[7.145, 4.8, 9.108], [4.274, 4.552, 11.834], [9.537, 3.349, 13.241], [2.064, 5.424, 12.707], [0.617, 8.298, 5.838], [5.634, 7.336, 8.518], [5.739, 4.064, 11.422], [6.863, 6.361, 8.968], [7.336, 10.495, 14.665], [8.092, 10.269, 7.914], [0.619, 5.64, 5.973], [5.008, 8.029, 9.798], [3.835, 1.949, 5.347], [0.667, 4.243, 6.803], [4.625, 6.351, 7.692], [8.202, 0.136, 6.319], [4.425, 3.103, 7.589], [7.179, 9.641, 5.507], [0.771, 4.534, 8.402], [8.822, 2.155, 8.548], [4.677, 1.736, 8.427], [5.857, 4.134, 9.805], [8.435, 2.931, 7.181], [2.363, 8.519, 9.742], [6.777, 5.145, 12.075], [3.13, 5.689, 11.569], [3.058, 0.801, 10.927], [1.352, 7.004, 6.433], [7.817, 1.752, 6.196], [5.42, 7.312, 5.346], [9.778, 3.491, 6.481], [10.325, 8.936, 10.316], [3.579, 0.453, 5.99], [6.211, 2.571, 11.808], [2.006, 3.444, 6.371], [3.708, 8.437, 10.65], [9.753, 10.49, 5.839], [1.272, 7.04, 8.067], [3.911, 9.924, 11.236], [5.799, 8.831, 5.912], [2.758, 1.416, 12.385], [2.869, 7.014, 5.885], [0.641, 3.069, 13.489], [7.788, 0.97, 8.962], [6.238, 1.427, 8.751], [0.658, 9.84, 6.335], [8.429, 4.717, 10.115], [2.009, 0.063, 5.78], [0.214, 6.385, 10.401], [0.725, 9.852, 7.944], [7.811, 0.695, 10.572], [7.178, 0.759, 13.247], [3.978, 0.544, 7.568], [3.627, 3.347, 6.193], [10.09, 7.625, 11.266], [1.634, 0.422, 10.201], [5.976, 8.555, 7.505], [4.214, 4.76, 5.594], [7.401, 4.099, 7.704], [3.595, 7.247, 11.741], [8.504, 7.069, 11.52], [3.898, 1.74, 9.882], [8.286, 5.438, 11.564], [1.222, 5.878, 9.233], [7.505, 1.582, 11.921], [2.594, 5.527, 10.027], [1.113, 9.553, 9.503], [0.869, 5.003, 15.329], [4.566, 9.791, 5.429], [4.319, 6.324, 6.089], [8.884, 2.42, 12.104], [10.433, 7.843, 12.814], [6.868, 4.42, 22.122], [9.455, 2.666, 23.221], [4.205, 9.669, 23.214], [2.588, 7.648, 18.023], [9.457, 9.666, 23.218], [8.308, 0.92, 23.646], [5.459, 6.167, 21.638], [2.737, 6.168, 21.833], [1.621, 4.419, 22.125], [2.62, 4.31, 18.489], [1.567, 7.618, 16.269], [0.051, 2.601, 19.476], [9.454, 6.165, 23.22], [5.499, 4.422, 23.597], [6.642, 4.459, 19.934], [1.38, 4.37, 20.064], [0.248, 7.921, 23.587], [4.226, 7.962, 19.357], [6.852, 2.733, 18.002], [1.621, 7.92, 22.117], [9.52, 8.258, 19.814], [8.307, 4.419, 23.649], [5.008, 4.534, 15.481], [0.248, 4.415, 23.595], [8.585, 9.49, 14.364], [9.433, 4.928, 16.711], [0.638, 9.486, 16.124], [2.327, 1.338, 14.318], [4.194, 1.405, 15.31], [6.87, 7.914, 22.119], [2.663, 3.261, 15.012], [2.734, 2.671, 21.837], [9.314, 0.925, 19.62], [4.634, 10.394, 17.91], [6.354, 5.826, 17.753], [0.21, 2.661, 21.639], [5.453, 2.824, 19.413], [7.989, 6.165, 21.827], [6.656, 7.738, 19.996], [5.456, 2.677, 21.638], [6.872, 0.919, 22.119], [2.734, 9.67, 21.826], [8.019, 0.899, 17.958], [5.497, 0.921, 23.586], [8.085, 4.474, 18.114], [5.534, 9.554, 19.436], [8.308, 7.912, 23.646], [1.108, 5.98, 18.031], [7.984, 2.671, 21.832], [3.058, 7.923, 23.644], [9.4, 4.351, 19.638], [4.205, 2.671, 23.223], [1.472, 7.822, 19.855], [1.619, 0.919, 22.119], [9.766, 10.041, 17.526], [3.058, 0.918, 23.645], [1.745, 9.577, 17.836], [0.207, 9.67, 21.633], [5.499, 7.92, 23.59], [5.199, 6.096, 19.484], [5.546, 6.313, 15.996], [3.057, 4.422, 23.654], [4.206, 6.17, 23.223], [10.366, 6.274, 19.631], [5.457, 9.665, 21.631], [8.674, 6.466, 18.481], [9.286, 2.56, 17.671], [4.108, 4.368, 19.91], [0.214, 6.164, 21.64], [4.087, 3.003, 17.751], [0.248, 0.914, 23.593], [7.981, 9.666, 21.837], [1.378, 1.02, 19.997], [4.302, 7.893, 16.431], [7.234, 9.438, 18.268], [1.227, 3.026, 17.791], [0.62, 1.099, 15.474], [0.296, 9.864, 19.396], [8.909, 3.135, 14.694], [0.266, 6.256, 16.38], [8.762, 7.59, 14.099], [9.766, 7.632, 15.772], [4.367, 9.908, 15.996], [7.048, 6.786, 14.82], [4.21, 3.066, 15.947], [10.429, 3.125, 16.03], [2.5, 9.934, 15.047], [3.717, 5.902, 17.934], [1.747, 4.391, 13.989], [6.351, 0.957, 19.881], [5.977, 9.651, 14.911], [9.325, 4.907, 12.705], [8.051, 8.021, 18.927], [7.634, 0.834, 16.003]]}, "structure_after_r2SCAN": {"cell_angstrom": [10.5, 10.5, 29.0], "elements": "Si O Si O O Si Si O Si O O O O Si O Si O O O O Si O Si O O Si Si Si O O O O Si O O Si O O O Si O O O Si O Si O O O O O O O Si Si O O O O O O O Si Si Si O Si O O Si O O Hf Hf Hf Hf Hf O O O Hf Hf O Hf Hf O O O O O O Hf O O O O O O Hf Hf O Hf O O O O O O Hf O O O Hf O Hf O Hf Hf O O O O O Hf O Hf O O O O O Hf Hf O Hf Hf O O O O O O O O O O O O O Zr O Al Zr O Zr O Al Zr O O Al O O O Al O", "tags": "1111001010010000000001011110000101010010101000101011001100011111111100112221222221112211211212121111121211121212221211212212121212211221211121221111111111111111111111", "positions_angstrom": [[7.159, 4.804, 9.108], [4.308, 4.576, 11.819], [9.585, 3.341, 13.21], [2.047, 5.404, 12.571], [0.617, 8.298, 5.838], [5.634, 7.336, 8.518], [5.77, 4.065, 11.419], [6.863, 6.361, 8.968], [7.47, 10.463, 14.6], [8.092, 10.269, 7.914], [0.619, 5.64, 5.973], [5.028, 8.044, 9.798], [3.835, 1.949, 5.347], [0.667, 4.243, 6.803], [4.625, 6.351, 7.692], [8.202, 0.136, 6.319], [4.425, 3.103, 7.589], [7.179, 9.641, 5.507], [0.771, 4.534, 8.402], [8.822, 2.155, 8.548], [4.677, 1.736, 8.427], [5.881, 4.123, 9.804], [8.435, 2.931, 7.181], [2.391, 8.529, 9.716], [6.81, 5.149, 12.059], [3.167, 5.701, 11.502], [3.065, 0.812, 10.885], [1.352, 7.004, 6.433], [7.817, 1.752, 6.196], [5.42, 7.312, 5.346], [9.778, 3.491, 6.481], [10.348, 8.914, 10.288], [3.579, 0.453, 5.99], [6.232, 2.573, 11.814], [2.006, 3.444, 6.371], [3.724, 8.452, 10.64], [9.753, 10.49, 5.839], [1.272, 7.04, 8.067], [3.912, 9.941, 11.225], [5.799, 8.831, 5.912], [2.787, 1.488, 12.307], [2.869, 7.014, 5.885], [0.693, 3.072, 13.43], [7.788, 0.97, 8.962], [6.238, 1.427, 8.751], [0.658, 9.84, 6.335], [8.45, 4.728, 10.105], [2.009, 0.063, 5.78], [0.257, 6.352, 10.39], [0.725, 9.852, 7.944], [7.824, 0.684, 10.562], [7.242, 0.749, 13.209], [3.978, 0.544, 7.568], [3.627, 3.347, 6.193], [10.151, 7.602, 11.239], [1.639, 0.426, 10.178], [5.976, 8.555, 7.505], [4.214, 4.76, 5.594], [7.401, 4.099, 7.704], [3.615, 7.257, 11.728], [8.564, 7.065, 11.52], [3.903, 1.76, 9.865], [8.32, 5.438, 11.56], [1.255, 5.869, 9.212], [7.537, 1.591, 11.897], [2.664, 5.554, 9.952], [1.129, 9.55, 9.489], [1.068, 4.993, 15.226], [4.566, 9.791, 5.429], [4.319, 6.324, 6.089], [8.911, 2.436, 12.064], [10.557, 7.82, 12.766], [7.112, 4.424, 21.965], [9.7, 2.67, 23.063], [4.449, 9.673, 23.056], [2.795, 7.647, 17.874], [9.702, 9.67, 23.061], [8.553, 0.924, 23.489], [5.703, 6.171, 21.48], [2.982, 6.173, 21.676], [1.866, 4.424, 21.967], [2.842, 4.316, 18.33], [1.748, 7.609, 16.124], [0.278, 2.602, 19.331], [9.699, 6.169, 23.063], [5.743, 4.426, 23.44], [6.863, 4.459, 19.78], [1.62, 4.364, 19.908], [0.493, 7.926, 23.429], [4.451, 7.955, 19.203], [7.055, 2.748, 17.854], [1.866, 7.924, 21.96], [9.743, 8.261, 19.669], [8.552, 4.424, 23.491], [5.151, 4.536, 15.334], [0.492, 4.419, 23.437], [8.745, 9.504, 14.265], [9.642, 4.932, 16.591], [0.82, 9.479, 15.999], [2.472, 1.311, 14.24], [4.356, 1.388, 15.191], [7.115, 7.918, 21.961], [2.825, 3.248, 14.864], [2.979, 2.676, 21.68], [9.548, 0.925, 19.504], [4.829, 10.407, 17.797], [6.558, 5.826, 17.601], [0.454, 2.666, 21.481], [5.665, 2.821, 19.254], [8.233, 6.169, 21.669], [6.886, 7.733, 19.843], [5.7, 2.682, 21.48], [7.116, 0.923, 21.962], [2.979, 9.674, 21.668], [8.215, 0.906, 17.865], [5.742, 0.925, 23.428], [8.293, 4.477, 17.986], [5.753, 9.545, 19.288], [8.553, 7.916, 23.489], [1.321, 5.977, 17.89], [8.228, 2.675, 21.675], [3.302, 7.927, 23.486], [9.632, 4.35, 19.494], [4.45, 2.675, 23.066], [1.702, 7.819, 19.713], [1.863, 0.923, 21.962], [9.968, 10.051, 17.407], [3.302, 0.922, 23.487], [1.963, 9.575, 17.68], [0.451, 9.674, 21.476], [5.743, 7.924, 23.432], [5.424, 6.097, 19.34], [5.679, 6.306, 15.884], [3.302, 4.427, 23.497], [4.451, 6.174, 23.065], [10.585, 6.273, 19.49], [5.702, 9.669, 21.473], [8.885, 6.459, 18.363], [9.488, 2.555, 17.56], [4.331, 4.372, 19.749], [0.458, 6.169, 21.482], [4.29, 2.993, 17.594], [0.493, 0.918, 23.435], [8.225, 9.671, 21.679], [1.621, 1.021, 19.834], [4.462, 7.908, 16.33], [7.45, 9.431, 18.129], [1.435, 3.039, 17.636], [0.788, 1.089, 15.377], [0.521, 9.864, 19.253], [9.0, 3.101, 14.672], [0.46, 6.256, 16.256], [8.894, 7.586, 14.054], [9.921, 7.63, 15.709], [4.526, 9.906, 15.892], [7.189, 6.776, 14.725], [4.386, 3.054, 15.792], [10.613, 3.134, 15.922], [2.668, 9.908, 14.91], [3.94, 5.902, 17.768], [1.861, 4.352, 13.858], [6.6, 0.959, 19.711], [6.136, 9.578, 14.827], [9.356, 4.903, 12.698], [8.279, 8.023, 18.775], [7.748, 0.806, 15.933]]}, "run_times": ["melt and quench of 2 cells with the learned potential PET-MAD, 64 runs (166 atoms): 2,160 to 4,729 s each on 4 vCPUs (Intel Xeon).", "r²SCAN relaxation, 128 runs (166 atoms): 83 to 837 s each on 16 vCPUs (AMD EPYC, Intel Xeon).", "HSE06 single point, 4 runs (166 atoms): 379 to 714 s each on 16 vCPUs (AMD EPYC, Intel Xeon)."]}